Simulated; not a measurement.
{"formula": "YO(OH)", "space_group": "P2_1/m", "property": "lattice thermal conductivity", "of": {"temperature_K": 600}, "method": {"name": "the phonons' Boltzmann equation with three-phonon, four-phonon and isotope scattering, and wave-like tunnelling between branches, on forces from r²SCAN", "program": "The DFT code, phono3py 4.13 and FourPhonon 1.3, with our own scripts for the force constants", "known_error": "In our tests near 300 K, some in PBEsol, crystals that were too anharmonic for this method or had imaginary modes came out at 0.3 to 4 times the measured value."}, "notes": ["The crystal is taken as perfectly ordered, and any mixing of its elements on one kind of site, as in a solid solution, would usually lower the conductivity, and greatly if their masses differ widely.", "An element's sites are numbered in the order in which the structure lists them.", "Wavevectors q are in the reciprocal axes of the conventional cell.", "The remaining notes are on the crystal's structure and ground state.", "The gap in r²SCAN is typically 20 to 30% too narrow, by our tests."], "caution": "Some of these results are doubtful; see the notes after them.", "values": {"conductivity_W_per_m_K": null}, "structure": {"cell": {"a": 4.302, "b": 3.639, "c": 5.965, "beta": 108.96}, "sites": [["Y", "2e", 0.1681, 0.25, 0.3111], ["O", "2e", 0.734, 0.25, 0.4493], ["O", "2e", 0.7497, 0.25, 0.9381], ["H", "2e", 0.5198, 0.25, 0.9219]], "relaxed_in": "r²SCAN", "starting_structure": "a calculated one from the Materials Project"}, "ground_state": {"method": "r²SCAN", "program": "dft", "energy_above_hull_meV_per_atom": 0, "magnetic_order": "none"}, "notes_on_the_results": {"notes": ["The conductivity isn't settled, since at 600 K the calculated widths of its phonons are on average 97.4% of their frequencies, counting none as over 100%, and we trust this perturbation theory only up to 8%. Without four-phonon scattering, whose calculated rates are unsure once they are so high, the mean width would be 13.0%. The fitted force constants give no imaginary phonon.", "The mesh of phonons is too coarse for it. The solution itself came to 0.38 W/(m K), as a mean over directions. That and the figures below may be far off, and count as no values. In our tests, crystals that were too anharmonic mostly came out at 0.4 to 0.9 times their measured conductivities, but CuI at 4 times. The force constants were fitted to the forces in 178 randomly displaced supercells, with Born charges found by perturbation theory with r²SCAN.", "By direction, the solution came to 0.81 W/(m K) along a, 0.13 along b and 0.24 along c, and its principal values are 0.13, 0.20 and 0.82. The lowest lies along b. These values by direction aren't settled, since the mesh of phonons is too coarse for them.", "The heat capacity is 3.20 MJ/(m³ K). In displacements as large as classical thermal motion's, the cubic forces are 25% of the harmonic ones. The strongest bonds set that figure, which says little of a loosely held atom. Over all the modes, most of which carry little heat, the phonons' widths are on average 97.4% of their frequencies, and would be 13.0% without four-phonon scattering. Four-phonon collisions make 80% of the scattering of those that carry the heat.", "Half of the heat is carried by phonons below 44 cm⁻¹, and nine tenths below 221, in a spectrum that reaches 3811 and whose widest gap runs from 824 to 3789. Half is carried by free paths of over 3.2 nm, in modes that hold 0.05% of the heat capacity. Half is carried by phonons that are faster than 4.0 km/s, and half by those that live longer than 0.75 ps. These medians follow whichever modes still carry the heat, so more scattering can raise them.", "By frequency, in steps of 50 cm⁻¹ from zero, the shares of the heat are 60, 18, 6, 4, 3, 2, 2 and 2%, with 4% above 400. By branch, counted from the lowest at each wavevector, the first 6 carry 20, 16, 49, 1, 0 and 3%, and the other 18 together 11%.", "These are the 8 modes with the largest shares of the heat on this mesh of 1,287 wavevectors, each with its number of equivalent wavevectors, its frequency, speed and lifetime, and their joint share: branch 3 at q = (0, 0, 1/9), ×2, 44 cm⁻¹, 6.7 km/s, 5.2 ps, 37.5%; branch 1 at q = (0, 1/13, 0), ×2, 21 cm⁻¹, 3.0 km/s, 1.9 ps, 3.4%; branch 3 at q = (2/11, 0, 0), ×2, 93 cm⁻¹, 5.5 km/s, 0.70 ps, 2.7%; branch 1 at q = (1/11, 0, 0), ×2, 24 cm⁻¹, 3.3 km/s, 1.2 ps, 2.5%; branch 3 at q = (2/11, 0, −1/9), ×2, 85 cm⁻¹, 5.2 km/s, 0.54 ps, 1.9%; branch 2 at q = (1/11, 0, −1/9), ×2, 31 cm⁻¹, 3.7 km/s, 0.78 ps, 1.9%; branch 1 at q = (2/11, 0, 0), ×2, 48 cm⁻¹, 3.2 km/s, 1.5 ps, 1.9%; branch 2 at q = (1/11, 0, −2/9), ×2, 44 cm⁻¹, 3.2 km/s, 1.1 ps, 1.5%. The modes nearest Γ also stand for the longer waves that the mesh misses, so their shares, and those of the lowest frequencies, depend on the mesh. The four-phonon rates are sampled at random, so the lifetime and share of a mode that is scattered mostly that way can be far off.", "It would be the same with one isotope of each element, and the same by relaxation times. Tunnelling between modes gives 81% of it, or 0.31 W/(m K), which is left out of the shares of the heat above. Our own correction for the longest sound waves, which phono3py's mesh samples poorly, gives 4% of the conductivity. In grains of 100 nm, whose walls scatter every phonon, it is 0.37 W/(m K), or 97% as much. That includes 0.31 W/(m K) of tunnelling, which was calculated again with the walls' scattering added to the modes' widths. Of the heat in those grains, tunnelling aside, half is carried below 47 cm⁻¹ and nine tenths below 263, and the lowest three branches carry 82%. Tunnelling isn't calculated again for the mean value with one isotope of each element, but is held at 0.31 W/(m K). No value is given without four-phonon scattering, since it came out over three times as high or unphysical, as can happen where a mode has almost no three-phonon decay on the mesh.", "By the fitted force constants, the lowest optical mode at Γ is 131 cm⁻¹, moving the atoms mostly along b, with 65% of its kinetic energy on H and 31% on O (30% on O2); and the lowest mode of the waves that double the cell, at q = (0, 0, 1/2), is 73 cm⁻¹, moving the atoms mostly along b, with 80% of its kinetic energy on Y and 20% on O (16% on O1). A mode can be low because its atoms are heavy, so these shares needn't show which atom is held most loosely.", "At 600 K its phonons are strongly damped. Heat then also shifts their frequencies, which is left out, and can change the value by a third or more. The widths and the four-phonon share may be too high, and the conductivity too low, since the crystal has stiff bonds, with phonons up to 3811 cm⁻¹, and where such bonds swing, as in a molecular ion, this method can overstate four-phonon scattering. Hydrogen's zero-point motion is large, and its effect on the force constants is left out. In our test, r²SCAN gave LiH 1.5 times its measured conductivity, and NaH 3 times a pressed pellet's.", "A separate calculation of its harmonic spectrum, by frozen waves, found no imaginary mode at its own wavevectors.", "The remaining notes are on the crystal's structure and ground state.", "Learned potentials relaxed some other structures of this formula and put them higher, and DFT didn't calculate them, so one may still be lower."]}, "run_times": {"this_property": ["Drawing of randomly displaced supercells: 2 s on 4 vCPUs (AMD EPYC).", "r²SCAN single point, 182 runs: from 5 s (24 atoms, 12 k-points) to 19 s (40 atoms, 12 k-points) on 4 vCPUs (AMD EPYC), summing to 29 min.", "r²SCAN DFPT permittivity and Born charges with their ground state (8 atoms, 96 k-points, further k-points of its own for the field's response): 9 s on 16 vCPUs (AMD EPYC).", "phono3py and FourPhonon, phonon Boltzmann transport with three-phonon scattering and randomly sampled four-phonon processes, after a fit of force constants to given forces (8 atoms, 1,287 three-phonon q-points): 6.7 min on 16 vCPUs (AMD EPYC).", "Together these used 3.7 vCPU-hours."]}}